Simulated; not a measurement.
{"conductor": "Mo (bcc)", "boundary": "Σ11 (113)[1-10] symmetric tilt boundary", "disorientation_deg": 50.5, "guest": "O", "series": ["The resistance that guests add to the Σ11 (113)[1-10] symmetric tilt boundary of Mo (bcc)", "The resistance that O adds to conductors' grain boundaries"], "method": "Landauer transmission at zero bias between two semi-infinite perfect crystals, from plane-wave PAW DFT in our DFT code, in r²SCAN, PBEsol and LAK (the meta-GGA of Lebeda, Aschebrock and Kümmel), all on one structure. The junction's potential comes from a slab of 105 atoms, with about 15 Å or more of each crystal, k-points that span 38 Å or more, a Gaussian smearing of 0.1 eV and no search for lower electronic states. Each crystal's potential comes from a bulk run of its own. The plane waves fade out smoothly around 540 eV in r²SCAN, 510 eV in PBEsol and 570 eV in LAK. The conductance per area, G, is averaged over the electrons' energies at 300 K, with the atoms at rest, and is summed over 766 inequivalent k-points in r²SCAN, which the program refined. With G₁ and G₂ the perfect crystals' ballistic conductances, the specific resistance is 1/G − (1/G₁ + 1/G₂)/2, a formula that takes the arriving electrons' directions to be randomised. 1 fΩ m² is 10⁻¹⁵ Ω m². Those sizes and methods are of the cell with 3.04 guests per nm². The clean boundary has the same cutoffs, in its own repeat.", "structure_found_by": "The clean boundary is flat, ordered and at 0 K. 5,109 trials on interatomic potentials, ranked by the learned potential PET-MAD, proposed its forms. r²SCAN relaxed the best in a periodic bicrystal, whose boundaries are about 14 Å apart, and this is the lowest that ended soundly, or the simplest that ties with it. It was then set between two perfect crystals at r²SCAN's lattice, which were held at the offset of that bicrystal's grains, and r²SCAN relaxed the 19 Å between them again, in a slab with about 7 Å or more of each. At 1.01 guests per nm², a learned potential proposed the guest's sites, r²SCAN relaxed 24 of them, and the lowest sound one was taken. Each denser cell starts from that site in a smaller repeat, with no new search, so it needn't be the lowest form at its coverage, and whether it would form wasn't calculated. Every cell was relaxed as a bicrystal with guests at one of its two boundaries, whose grains could part and slide, and then between perfect crystals as the clean one was. The guests are an ordered array, and not a random one. The dilute guest had no moment over 0.1 μB, so no cell has spin.", "tests": "On 15 ordered grain boundaries in 11 conductors, 25 Å of each crystal in the slab changed the resistance by at most 0.5%. Relaxing a region about 10 Å thicker around each of those boundaries changed its resistance by at most 2%. As a second code, SIESTA with TBtrans repeated 200 of our smaller ordered boundaries in PBEsol, on the same structures and by the same formula. Of those, 95 had a guest, and 183 were drawn at random. It gave no result on 2 more. Our DFT code's whole resistance differed from SIESTA's by a median 1.3%, and by at most 20%. In seven null tests, in which the guest was the host's own atom in a shaken supercell, the resistance came within 1.5% of the clean boundary's, and our margin for a real change is twice that. Without the refined run, what the guests add in the main method moved by a median 0.2% of the clean boundary's resistance, and by at most 3%, in 51 cells of 19 cases. A null test at copper's coherent twin was then 3.6% off, so without that run the margin is 7% at a boundary that reflects under a tenth.", "lab_check": "We found no usable measurement of what a known amount of an impurity adds to a boundary's resistance. On elemental metals' clean boundaries this method missed its lab check, as in earlier studies, since real polycrystals resisted up to several times as much.", "the_dilute_site": {"about": "In r²SCAN, PBEsol and RPBE, on r²SCAN's structures, scaled to each method's lattice, at a fixed length and at 0 K. A negative energy favours the boundary over the guest's lowest site in the bulk. In 20 tests, twice the area moved such an energy by about 0.04 eV on average (3 to 6% of the mean size), and by 0.2 eV at most. The lab check above isn't of these energies.", "sort": "an added atom", "distance_from_the_boundary's_plane_A": 1.27, "segregation_energy_eV": {"r²SCAN": -2.5, "PBEsol": -2.4, "RPBE": -2.26}}, "by_coverage": [{"guests_per_nm2": 1.01, "guests'_spacing_along_their_rows_and_between_those_A": [10.0, 9.9], "doubts": ["Some of these results are doubtful; see the notes after them."], "results": {"r²SCAN": {"specific_resistance_fOhm_m2": 0.944, "conductance_per_fOhm_m2": 0.5668, "perfect_crystal's_ballistic_conductance_per_fOhm_m2": 1.22, "percent_of_channels_reflected": 53.5, "program's_estimate_of_the_k_sum's_error_in_the_conductance_percent": 0.9}, "PBEsol": {"specific_resistance_fOhm_m2": 0.9, "conductance_per_fOhm_m2": 0.5904, "perfect_crystal's_ballistic_conductance_per_fOhm_m2": 1.26, "percent_of_channels_reflected": 53.1, "program's_estimate_of_the_k_sum's_error_in_the_conductance_percent": 0.9}, "LAK": {"specific_resistance_fOhm_m2": 0.997, "conductance_per_fOhm_m2": 0.5412, "perfect_crystal's_ballistic_conductance_per_fOhm_m2": 1.18, "percent_of_channels_reflected": 53.9, "program's_estimate_of_the_k_sum's_error_in_the_conductance_percent": 0.9}}, "clean_boundary's_specific_resistance_fOhm_m2": {"r²SCAN": 0.858, "PBEsol": 0.817, "LAK": 0.91}, "added_resistance_fOhm_m2": {"r²SCAN": 0.086, "PBEsol": 0.084, "LAK": 0.087}, "added_as_percent_of_the_clean": {"r²SCAN": 10, "PBEsol": 10, "LAK": 10}, "agreement": "All 3 methods with a value have it raise the resistance, by 10%.", "in_r²SCAN": {"guest's_neighbours_within_1.25_times_its_shortest_bonds_A": {"Mo": [2.05, 2.07, 2.09, 2.24, 2.26]}, "widening_over_the_clean_boundary_A": 0.04, "grains'_slide_from_the_start_A": 0.06, "largest_change_in_a_distance_under_3.5_A_from_the_start_A": 0.05, "guest's_Bader_charge_e": -1.24}, "notes_on_the_results": {"doubts": ["In r²SCAN and PBEsol and LAK this cell or the clean one lacks the second, refined self-consistent run, so their difference is less sure.", "In the transmission's longer slab r²SCAN leaves a force of 0.14 eV/Å on a relaxed atom."]}}, {"guests_per_nm2": 3.04, "guests'_spacing_along_their_rows_and_between_those_A": [4.5, 7.4], "doubts": ["Some of these results are doubtful; see the notes after them."], "results": {"r²SCAN": {"specific_resistance_fOhm_m2": 1.08, "conductance_per_fOhm_m2": 0.5273, "perfect_crystal's_ballistic_conductance_per_fOhm_m2": 1.22, "percent_of_channels_reflected": 56.8, "program's_estimate_of_the_k_sum's_error_in_the_conductance_percent": 0.9}, "PBEsol": {"specific_resistance_fOhm_m2": 1.02, "conductance_per_fOhm_m2": 0.5522, "perfect_crystal's_ballistic_conductance_per_fOhm_m2": 1.26, "percent_of_channels_reflected": 56.1, "program's_estimate_of_the_k_sum's_error_in_the_conductance_percent": 0.9}, "LAK": {"specific_resistance_fOhm_m2": 1.15, "conductance_per_fOhm_m2": 0.5001, "perfect_crystal's_ballistic_conductance_per_fOhm_m2": 1.18, "percent_of_channels_reflected": 57.5, "program's_estimate_of_the_k_sum's_error_in_the_conductance_percent": 0.8}}, "clean_boundary's_specific_resistance_fOhm_m2": {"r²SCAN": 0.858, "PBEsol": 0.817, "LAK": 0.91}, "added_resistance_fOhm_m2": {"r²SCAN": 0.22, "PBEsol": 0.199, "LAK": 0.239}, "added_as_percent_of_the_clean": {"r²SCAN": 26, "PBEsol": 24, "LAK": 26}, "agreement": "All 3 methods with a value have it raise the resistance, by 24% to 26%.", "in_r²SCAN": {"guest's_neighbours_within_1.25_times_its_shortest_bonds_A": {"Mo": [2.06, 2.1, 2.13, 2.19, 2.25]}, "widening_over_the_clean_boundary_A": 0.12, "grains'_slide_from_the_start_A": 0.11, "largest_change_in_a_distance_under_3.5_A_from_the_start_A": 0.16, "guest's_Bader_charge_e": -1.24}, "notes_on_the_results": {"doubts": ["In r²SCAN and PBEsol and LAK this cell or the clean one lacks the second, refined self-consistent run, so their difference is less sure.", "In the transmission's longer slab r²SCAN leaves a force of 0.16 eV/Å on a relaxed atom."]}}], "the_boundary": {"about": "In r²SCAN, for the clean boundary in the periodic bicrystal. A bond joins atoms within 3.8 Å. An atom is disturbed if its neighbours lie, as a root mean square, over a tenth of the shortest bond from their places in either grain.", "lattice_constants_A": [3.151, 3.151, 3.151], "energy_J_m2": 2.032, "excess_volume_A3_per_A2": 0.28, "repeat's_area_A2": 32.9, "the_boundary's_plane_is": "no mirror or glide plane", "disturbed_atoms_per_nm2": 27.3, "net_bonds_missing_per_nm2": 12.1, "shortest_distances_A": {"bicrystal": {"Mo–Mo": 2.47}, "bulk": {"Mo–Mo": 2.73}}}, "structure_at_3.04_guests_per_nm2": {"guest's_place_among_the_atoms_between_counted_from_0": 22, "repeat_in_the_plane_A": [[4.4559, 0.0, 0.0], [-2.2279, 7.3892, 0.0]], "lower_crystal": {"fills_the_heights_below_A": 3.884, "vectors_A": [[-4.4559, 0.0, 0.0], [-2.2279, -7.3892, 0.0], [0.0, -2.687, 0.475]], "atoms_A": [["Mo", 1.114, 3.748, 6.971]]}, "atoms_between_A": [["Mo", 1.114, 5.094, 4.111], ["Mo", 1.113, 2.404, 4.586], ["Mo", -1.114, 7.102, 5.071], ["Mo", -1.114, 4.413, 5.544], ["Mo", 3.341, 1.726, 6.018], ["Mo", 1.113, 6.425, 6.5], ["Mo", 1.114, 3.74, 6.964], ["Mo", 1.113, 1.056, 7.435], ["Mo", -1.116, 5.748, 7.926], ["Mo", 3.341, 3.069, 8.399], ["Mo", 3.341, 0.386, 8.87], ["Mo", 1.109, 5.076, 9.367], ["Mo", 1.116, 2.427, 9.805], ["Mo", -1.123, 7.103, 10.261], ["Mo", -1.115, 4.416, 10.847], ["Mo", 3.347, 1.763, 11.225], ["Mo", 1.104, 6.375, 11.671], ["Mo", 1.143, 3.725, 12.263], ["Mo", 1.116, 1.084, 12.533], ["Mo", -1.111, 5.759, 13.201], ["Mo", 3.322, 3.041, 13.779], ["Mo", 3.346, 0.305, 13.833], ["O", -0.339, 4.796, 14.934], ["Mo", 1.098, 0.812, 15.155], ["Mo", 1.136, 3.424, 15.387], ["Mo", 1.015, 6.175, 15.954], ["Mo", 3.324, 1.526, 16.449], ["Mo", -1.188, 4.223, 16.771], ["Mo", -1.174, 6.906, 17.396], ["Mo", 1.074, 2.242, 17.842], ["Mo", 1.075, 4.889, 18.274], ["Mo", 3.295, 0.185, 18.794], ["Mo", 3.296, 2.877, 19.246], ["Mo", -1.16, 5.54, 19.712], ["Mo", 1.073, 0.852, 20.2], ["Mo", 1.071, 3.537, 20.67], ["Mo", 1.072, 6.219, 21.154], ["Mo", 3.303, 1.525, 21.63], ["Mo", -1.154, 4.209, 22.099], ["Mo", -1.156, 6.898, 22.571], ["Mo", 1.075, 2.201, 23.059]], "upper_crystal": {"fills_the_heights_above_A": 23.284, "vectors_A": [[4.4559, 0.0, 0.0], [2.2279, 7.3892, 0.0], [0.0, 2.687, 0.475]], "atoms_A": [["Mo", 1.074, 3.545, 20.671]]}}, "run_times": ["r²SCAN relaxation between two leads, in our DFT code (70 atoms): 14 s on one H200.", "r²SCAN relaxation of a bicrystal and its third vector, in our DFT code, 2 runs (168 to 169 atoms): 198 to 952 s each on 32 vCPUs (AMD EPYC, Intel Xeon).", "r²SCAN relaxation between two leads, in our DFT code, 2 runs (71 to 211 atoms): 246 to 1,206 s each on 32 vCPUs (Intel Xeon).", "r²SCAN transmission in our DFT code (313 atoms): 842 s on one H100.", "PBEsol transmission in our DFT code (313 atoms): 656 s on one H100.", "LAK transmission in our DFT code (313 atoms): 985 s on one H100.", "r²SCAN transmission in our DFT code, 2 runs (104 to 105 atoms): 1,710 to 2,751 s each on 32 vCPUs (AMD EPYC 9755).", "PBEsol transmission in our DFT code, 2 runs (104 to 105 atoms): 964 to 1,423 s each on 32 vCPUs (AMD EPYC, AMD EPYC 9755).", "LAK transmission in our DFT code, 2 runs (104 to 105 atoms): 2,989 to 3,175 s each on 32 vCPUs (AMD EPYC 9755, Intel Xeon).", "r²SCAN relaxation of a bicrystal and its third vector, in our DFT code, 2 runs (56 to 57 atoms): 52 to 97 s each on 16 vCPUs (AMD EPYC)."]}